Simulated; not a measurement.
{"formula": "MgZrTi2N", "space_group": "P4/mmm", "property": "orbital make-up of the electronic states", "method": {"name": "r²SCAN, with Löwdin's projections of the states", "program": "our DFT code", "known_error": "In our tests on 61 crystals, our DFT code and VASP agreed within 0.05 eV on a centre and 1 point on a share nine times in ten, but another choice of orbitals often changes a share by 10 to 60% of itself, and typically moves a centre by 0.1 eV, or by 0.3 for an early metal's d and 0.7 for a metal's p."}, "notes": ["Our DFT code projects the states on free atoms' orbitals, made orthogonal by Löwdin's method, and our own script averages over energy, so counts and shares are approximate.", "A shell's centre is the mean energy of the middle 80% of its filled states, over all its element's atoms, and its marks are the means around their 10% and 90% points. Its count includes its share of the bonds, so a formally empty shell has one too.", "What a shell has below the lowest energy that is counted, as in the 2s bands of N, O and F, is left out, so its count can be short.", "Energies are from the Fermi level, and states are counted down to −12 eV. A shell may have gaps between its marks, so its centre is a mean and needn't be a level. Weight in a distant band can pull a mark far out, and the centre too.", "Densities of states are of both spins, and are converged to about 5%, except beside narrow peaks and in dips. Those at the Fermi level are averaged over about 0.1 eV, so beside a steep edge they take in its tail.", "The rest of the states lies in shells that aren't named, such as most elements' outer s, or in no orbital, as between the atoms. Most metals' empty p shells aren't projected on, so their neighbours' counts and shares take in part of that weight."], "caution": "The crystal's structure or ground state is in some doubt; see the notes after the results.", "structure": {"cell": {"a": 4.184, "c": 4.54}, "sites": [["Mg", "1a", 0, 0, 0], ["Zr", "1c", 0.5, 0.5, 0], ["Ti", "2e", 0, 0.5, 0.5], ["N", "1d", 0.5, 0.5, 0.5]], "relaxed_in": "r²SCAN", "starting_structure": "a calculated one from the Alexandria database"}, "values": {"filled_shells": {"Zr 4d": {"electrons_per_atom": 3.3, "centre_eV": -1.8, "lower_mark_eV": -5.0, "upper_mark_eV": -0.4}, "Ti 3d": {"electrons_per_atom": 2.8, "centre_eV": -1.62, "lower_mark_eV": -5.0, "upper_mark_eV": -0.3}, "N 2p": {"electrons_per_atom": 4.2, "centre_eV": -5.1, "lower_mark_eV": -6.2, "upper_mark_eV": -3.8}}, "states_at_the_fermi_level_per_eV_per_atom": 0.66, "mean_states_per_eV_per_atom_in_ranges_from_the_fermi_level": {"−1.5 to 0 eV": 0.77, "−0.3 to 0 eV": 0.62, "0 to 0.3 eV": 0.69, "0 to 1.5 eV": 0.84}, "shares_at_the_fermi_level_percent": {"Ti 3d": 58, "Zr 4d": 29, "N 2p": 2, "the rest": 11}, "states_at_the_fermi_level_per_eV_per_atom_of_its_element": {"Zr 4d": 0.95, "Ti 3d": 0.96, "N 2p": 0.059}}, "ground_state": {"method": "r²SCAN", "program": "our DFT code", "energy_above_hull_meV_per_atom": 113, "magnetic_order": "antiferromagnetic", "kind_of_order_is_decided_in_this_method": false}, "notes_on_the_results": {"notes": ["Within 1.5 eV of the Fermi level the density of states, per eV and atom and averaged over about 0.1 eV, is highest (1.10) at −0.95 eV. Within 1.5 eV of the Fermi level it is lowest (0.57) at −0.25 eV.", "The remaining notes are on the crystal's structure and ground state.", "The magnetic order is undecided, since the lowest states are too close to rank with confidence. DFT often gives a metal weak moments that the real one lacks, so this one's may not be real."]}, "run_times": {"this_property": ["Our DFT code, r²SCAN single point with density of states (10 atoms, 324 k-points, 2,048-point k-mesh for the density of states, spin-polarised): 23 s on 16 vCPUs (Intel Xeon)."]}}